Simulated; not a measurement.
{"formula": "TiPtZn", "space_group": "Cmcm", "property": "electric field gradients and quadrupole couplings", "method": {"name": "r²SCAN", "program": "dft", "known_error": "These runs use's own PAW data, which differ from the ground state's."}, "notes": ["The gradients are for atoms at rest. Vzz is the tensor's principal value of largest size. A coupling is the size of eQVzz/h, for the isotope's tabulated quadrupole moment Q (Stone, IAEA, INDC(NDS)-0833, 2021).", "Spin–orbit coupling is left out, which can move the gradients at and beside Pt. In our tests it moved some heavy elements' by next to nothing, and Bi's in Bi₂Se₃ by over half.", "We haven't compared a gradient at Pt with measurement, so the known error doesn't cover it."], "caution": "Some of these results are doubtful; see the notes after them.", "values": {"sites": {"Ti": {"Vzz_1e21_V_per_m2": -1.51, "asymmetry": 0.41, "isotope": "49Ti", "quadrupole_coupling_size_MHz": 9.03, "highest_NQR_line_MHz": 1.9}, "Pt": {"Vzz_1e21_V_per_m2": -13.2, "asymmetry": 0.17, "Vzz_axis": "along a"}, "Zn": {"Vzz_1e21_V_per_m2": 7.76, "asymmetry": 0.07, "isotope": "67Zn", "quadrupole_coupling_size_MHz": 22.9, "highest_NQR_line_MHz": 6.86}}}, "structure": {"cell": {"a": 4.282, "b": 8.357, "c": 5.146}, "sites": [["Ti", "4c", 0, 0.298, 0.25], ["Pt", "4c", 0, 0.6169, 0.25], ["Zn", "4a", 0, 0, 0]], "relaxed_in": "r²SCAN", "starting_structure": "a guess, made by putting other elements into another crystal's structure, and relaxing or resizing it with learned potentials"}, "ground_state": {"method": "r²SCAN", "program": "dft", "energy_above_hull_meV_per_atom": 0, "magnetic_order": "none"}, "notes_on_the_results": {"notes": ["By Löwdin's projections in the DFT code, Pt's d orbitals hold 9.00 electrons, and dxy + dx²−y² − (dxz + dyz)/2 − dz² is 0.00, with z along the axis of Vzz. These counts move charge from anions to cations, so they compare only between sites with like neighbours, and to about 0.03 electron. A positive imbalance makes Vzz more positive, but uneven p orbitals, which aren't counted, often outweigh it.", "The gradient at Pt is what is left of large parts that cancel.", "At Ti and Zn, a coarser mesh of k-points may change the gradient by up to a quarter, or by 0.04 × 10²¹ V/m² where it is small.", "The remaining notes are on the crystal's structure and ground state.", "Learned potentials relaxed some other structures of this formula and put them higher, and DFT didn't calculate them, so one may still be lower."]}, "run_times": {"this_property": ["r²SCAN single point with electric field gradients (6 atoms, 4,320 k-points): 54 s on 4 vCPUs (Intel Xeon).", "r²SCAN single point with electric field gradients on a coarser k-mesh as a check (6 atoms, 2,160 k-points): 24 s on 4 vCPUs (Intel Xeon).", "r²SCAN single point (6 atoms, 960 k-points): 32 s on 4 vCPUs (AMD EPYC).", "Together these used 7.3 vCPU-minutes."]}}